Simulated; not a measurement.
{"formula": "Be2GeSiP4", "space_group": "I-4", "property": "vacancy", "of": {"defect": "Ge vacancy", "ends_as": "P on Ge's site beside a vacancy of P", "charge": 0}, "method": {"name": "r²SCAN supercell, relaxed in a fixed cell", "program": "dft", "known_error": "In 25 pure metals the vacancy's energy was 0.3 eV from the measured one on average and up to 1.1 eV off, and five vacancies other than O's in compounds with a gap were 0.2 to 1.1 eV too low; no alloy or metallic compound was checked, and of magnetic compounds only two oxides, whose O vacancies were 0.3 and 0.9 eV too high."}, "notes": ["Those differ slightly, which adds to the error of any difference between the runs, and can by itself fail a check.", "It is in a supercell of 64 atoms that repeats every 10.3 Å.", "In the compound the chemical potential of Ge is at most its element's, and wherever it is lower, the vacancy costs less by as much.", "Only the neutral defect was calculated, though in a crystal with a gap a charged one may cost less."], "caution": "Some of these results are doubtful; see the notes after them.", "values": {"formation_energy_with_its_atom_put_in_its_element_eV": 3.12, "element_as": "Ge (space group Fd-3m)", "change_of_net_moment_muB": 0.0}, "structure": {"cell": {"a": 5.152, "c": 10.293}, "sites": [["Be", "2a", 0, 0, 0], ["Be", "2c", 0, 0.5, 0.25], ["Ge", "2b", 0, 0, 0.5], ["Si", "2d", 0, 0.5, 0.75], ["P", "8g", 0.2306, 0.2437, 0.1274]], "relaxed_in": "r²SCAN", "starting_structure": "a calculated one from the Open Quantum Materials Database"}, "ground_state": {"method": "r²SCAN", "program": "dft", "energy_above_hull_meV_per_atom": 0, "magnetic_order": "none"}, "notes_on_the_results": {"notes": ["With no atom moved, it would take 4.87 eV in a run without spin, and perhaps far less with spin.", "Relaxing moves the nearest atoms: 4 P by 0.05 to 2.22 Å inwards. One P atom moves into the empty site and leaves its own, so the defect is an antisite beside a vacancy of P. The distances that shorten by 0.4 Å or more, to under 3.6 Å, are 3 P–P from 3.79 to 2.25 Å, 2 P–Si from 4.30 to 3.57 Å and 2 Be–P from 4.30 to 3.57 Å.", "The crystal's gap in r²SCAN is 1.09 eV, and the vacancy leaves 2.0 electrons in it, about 0.3 eV above the valence band.", "A learned potential (PET-OMat) gave DFT its first guess. It also pushed the atoms around this vacancy to look for other minima, and the lowest that it reached in that way led DFT to the form that counts. Such a search can miss a still lower one. Four further starting structures for DFT had a new bond or two between the vacancy's anions. Those gave no clearly lower form. Also relaxed: the same site from the undistorted crystal, 1.43 eV higher (its largest move is Be's 0.05 Å); the same site from a starting structure with bonded anions, 1.52 eV higher (its largest move is P's 0.69 Å and its shortest new contact is P–P at 2.46 Å); the same site from a starting structure with bonded anions, 1.93 eV higher (its largest move is P's 0.68 Å and its shortest new contact is P–P at 2.48 Å).", "The remaining notes are on the crystal's structure and ground state.", "At its size, the gap in r²SCAN is typically 20 to 40% too narrow, by our tests, and can be under half the real one."]}, "run_times": {"this_property": ["The learned potential PET-OMat, relaxations of a supercell with a vacancy (63 atoms, 1 defect position): 24 s on 16 vCPUs (Intel Xeon).", "r²SCAN relaxation in a fixed cell, 12 runs (9 k-points): from 16 s (63 atoms, 5 steps) to 48 s (63 atoms, spin-polarised, 4 steps) on 16 vCPUs (AMD EPYC), summing to 6.9 min.", "r²SCAN single point, 20 runs (63 atoms): from 18 s to 39 s (both of those: 9 k-points, spin-polarised) on 16 vCPUs (AMD EPYC), summing to 10 min.", "r²SCAN single point, 3 runs: from 7 s (8 atoms, 72 k-points) to 37 s (63 atoms, 9 k-points) on 4 vCPUs (AMD EPYC), summing to 52 s.", "r²SCAN single point (63 atoms, 9 k-points, spin-polarised): 2.5 min on 16 vCPUs (AMD EPYC).", "Together these used 5.4 vCPU-hours.", "Its runs, timed or not, include those on the perfect crystal, but not any shared ones behind its element's energy."]}}